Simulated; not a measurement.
{"formula": "Nb2MnIr5", "space_group": "Amm2", "property": "relaxed structure and formation energy", "method": {"name": "r²SCAN", "program": "dft", "known_error": "On magnetic metals in our tests, it missed measured formation enthalpies by 0.08 eV per atom and volumes by 2% on average. Its competing phases and elements may have used any of our builds. Put on one zero, their energies agreed within 0.13 meV per atom in nine of ten, but about one magnetic run in fifty ended in another state."}, "notes": ["A learned potential took the relaxation's first steps, and DFT finished it. No distortion of lower symmetry was looked for, except any that an order of spins or orbitals brings, so the crystal may be unstable against one.", "The values with spin–orbit coupling rest on a further run, with no atom moved and the spins started along c. All the others leave it out.", "The hull is built from a list of measured and predicted phases of these elements, in the same method. Most of those were relaxed by a learned potential and then loosely by DFT, which in a few left the potential's cell as it was.", "In our tests the cohesive energies of 22 transition metals missed by 0.4 eV per atom on average, and a compound carries its elements' errors in proportion.", "The states at the Fermi level are averaged over about 0.1 eV.", "A label such as Nb1 counts that element's sites, in the structure's order.", "The formation energy is relative to bcc Nb, antiferromagnetic δ-Mn (lower in r²SCAN than its usual form) and fcc Ir.", "Our list of phases has no other structure of this formula, so none was compared.", "r²SCAN can give a metal moments that are too large, or that the real one lacks, and can choose the wrong order."], "structure": {"cell": {"a": 4.456, "b": 5.581, "c": 9.536}, "sites": [["Nb", "2a", 0, 0, 0], ["Nb", "2b", 0.5, 0, 0.3291], ["Mn", "2a", 0, 0, 0.5119], ["Ir", "2b", 0.5, 0, 0.8282], ["Ir", "4d", 0, 0.2451, 0.7517], ["Ir", "4e", 0.5, 0.2441, 0.5793]], "relaxed_in": "r²SCAN", "before_relaxation": {"source": "a calculated one from the Open Quantum Materials Database", "space_group": "Amm2", "cell": {"a": 4.474, "b": 5.569, "c": 9.594}, "sites": [["Nb", "2a", 0, 0, 0], ["Nb", "2b", 0.5, 0, 0.3301], ["Mn", "2a", 0, 0, 0.5081], ["Ir", "2b", 0.5, 0, 0.8284], ["Ir", "4d", 0, 0.2459, 0.7508], ["Ir", "4e", 0.5, 0.2432, 0.5798]]}}, "values": {"formation_energy_eV_per_atom": -0.61, "energy_above_hull_meV_per_atom": 7, "cohesive_energy_eV_per_atom": 7.07, "band_gap_eV": 0.0, "states_at_fermi_level_per_eV_per_atom": 0.37, "unenhanced_sommerfeld_coefficient_mJ_per_K2_per_mol_of_atoms": 0.88, "density_g_per_cm3": 16.83, "volume_Å3_per_atom": 14.82, "magnetic_order": "antiferromagnetic", "kind_of_order_is_decided_in_this_method": true, "net_moment_μB_per_formula_unit": 0.0, "formation_energy_with_spin_orbit_eV_per_atom": -0.606, "band_gap_with_spin_orbit_eV": 0.0, "states_at_fermi_level_with_spin_orbit_per_eV_per_atom": 0.38, "dimensions_of_bonding": 3, "is_polar": true, "nearest_neighbours_Å": {"Mn–Ir": 2.67, "Ir–Ir": 2.71, "Nb–Ir": 2.73}, "neighbours": {"Nb1": "10 Ir at 2.73 to 2.79 Å and 2 Mn at 2.79 Å [anticuboctahedron]", "Nb2": "10 Ir at 2.74 to 2.79 Å and 2 Mn at 2.83 Å [anticuboctahedron]", "Mn": "8 Ir (2 at 2.67, 4 at 2.69 and 2 at 2.86 Å) and 4 Nb (2 at 2.79 and 2 at 2.83 Å) [anticuboctahedron]", "Ir1": "8 Ir (4 at 2.71, 2 at 2.74 and 2 at 2.79 Å) and 4 Nb (2 at 2.77 and 2 at 2.79 Å) [anticuboctahedron]", "Ir2": "2 Mn at 2.67 and 2.86 Å, 6 Ir at 2.71 to 2.85 Å and 4 Nb (1 at 2.73, 2 at 2.74 and 1 at 2.79 Å) [anticuboctahedron]", "Ir3": "2 Mn at 2.69 Å, 6 Ir at 2.72 to 2.86 Å and 4 Nb (3 at 2.75 and 1 at 2.78 Å) [anticuboctahedron]"}, "shortest_distances_of_other_pairs_Å": {"Nb–Nb": 3.85}, "lowest_mixture_of_other_formulas": [{"formula": "NbIr3", "space_group": "P6_3/mmc", "share_of_atoms": 0.667, "formation_energy_eV_per_atom": -0.687, "structure_is_by_analogy": true}, {"formula": "Mn3Ir", "space_group": "Pm-3m", "share_of_atoms": 0.167, "formation_energy_eV_per_atom": -0.363, "structure_is_by_analogy": true}, {"formula": "NbIr", "space_group": "Cmcm", "share_of_atoms": 0.167, "formation_energy_eV_per_atom": -0.59}], "energy_above_that_mixture_meV_per_atom": 7}, "notes_on_the_results": {"notes": ["The NbIr₃ in the mixture lies 9 meV per atom below a measured form, which is in space group Pm-3m (COD 1538111)."]}, "run_times": {"relaxation_and_ground_state": ["The learned potential PET-OMat, first guess at the structure, which DFT may not use (8 atoms): 8 s on 4 vCPUs (Intel Xeon).", "r²SCAN single point, 3 runs (8 atoms, spin-polarised): from 15 s (80 k-points) to 27 s (384 k-points, light settings) on 4 vCPUs (AMD EPYC), summing to 66 s.", "r²SCAN single point, 8 runs (spin-polarised): from 14 s (16 atoms, 180 k-points, light settings) to 50 s (32 atoms, 96 k-points, light settings) on 16 vCPUs (AMD EPYC), summing to 3.8 min.", "r²SCAN relaxation, 2 runs (spin-polarised): 24 s (8 atoms, 336 k-points, 6 steps) and 36 s (16 atoms, 192 k-points, 5 steps) on 16 vCPUs (AMD EPYC).", "r²SCAN single point with band energies (16 atoms, 360 k-points, bands at 182 k-points, spin-polarised): 72 s on 16 vCPUs (AMD EPYC).", "r²SCAN single point with density of states (16 atoms, 108 k-points, 864-point k-mesh for the density of states, spin-polarised): 51 s on 16 vCPUs (AMD EPYC).", "r²SCAN+SOC single point with density of states (16 atoms, 108 k-points, 864-point k-mesh for the density of states): 86 s on 16 vCPUs (AMD EPYC).", "Together these used 2.3 vCPU-hours."]}}